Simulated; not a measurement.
{"formula": "Ca12Be17O29", "space_group": "F-43m", "property": "orbital make-up of the electronic states", "method": {"name": "r²SCAN, with Löwdin's projections of the states", "program": "our DFT code", "known_error": "In our tests on 61 crystals, our DFT code and VASP agreed within 0.05 eV on a centre and 1 point on a share nine times in ten, but another choice of orbitals often changes a share by 10 to 60% of itself, and typically moves a centre by 0.1 eV, or by 0.3 for an early metal's d and 0.7 for a metal's p."}, "notes": ["Our DFT code projects the states on free atoms' orbitals, made orthogonal by Löwdin's method, and our own script averages over energy, so counts and shares are approximate.", "A shell's centre is the mean energy of the middle 80% of its filled states, over all its element's atoms, and its marks are the means around their 10% and 90% points. Its count includes its share of the bonds, so a formally empty shell has one too.", "What a shell has below the lowest energy that is counted, as in the 2s bands of N, O and F, is left out, so its count can be short.", "Energies are from the valence-band top, and states are counted down to −12 eV. A shell may have gaps between its marks, so its centre is a mean and needn't be a level. Weight in a distant band can pull a mark far out, and the centre too.", "The shares of the highest filled and the lowest empty state are means over any states that are degenerate with them. Those within 0.3 eV can differ, since a flatter band nearby can outweigh that state.", "The empty d shell of Ca is projected on for the shares, and not for the counts.", "The d shell of Ca is wide enough to take in part of the neighbours' states, so its weight in the filled states can be too high.", "The remaining notes are on the crystal's structure and ground state.", "The gap in r²SCAN is typically 20 to 30% too narrow, by our tests."], "caution": "Some of these results are doubtful; see the notes after them.", "values": {"filled_shells": {"O 2p": {"electrons_per_atom": 5.2, "centre_eV": -2.21, "lower_mark_eV": -4.2, "upper_mark_eV": -0.7}}, "shares_within_0.3_eV_of_the_valence_band_top_percent": {"O 2p": 97, "Ca 3d": 2, "the rest": 1}, "shares_within_0.3_eV_of_the_conduction_band_bottom_percent": {"Ca 3d": 16, "O 2p": 9, "the rest": 75}, "shares_of_the_highest_filled_state_percent": {"O 2p": 99, "the rest": 1}, "shares_of_the_lowest_empty_state_percent": {"Ca 3d": 15, "O 2p": 5, "the rest": 80}}, "structure": {"cell": {"a": 13.969}, "sites": [["Ca", "24f", 0.2065, 0, 0], ["Ca", "24g", 0.504, 0.25, 0.25], ["Be", "4a", 0, 0, 0], ["Be", "16e", 0.1744, 0.1744, 0.1744], ["Be", "16e", 0.3435, 0.3435, 0.3435], ["Be", "16e", 0.6585, 0.6585, 0.6585], ["Be", "16e", 0.8623, 0.8623, 0.8623], ["O", "4c", 0.25, 0.25, 0.25], ["O", "16e", 0.9309, 0.9309, 0.9309], ["O", "48h", 0.1135, 0.1135, 0.2508], ["O", "48h", 0.1142, 0.1142, 0.7493]], "relaxed_in": "r²SCAN", "starting_structure": "a measured one from the Crystallography Open Database"}, "ground_state": {"method": "r²SCAN", "program": "our DFT code", "energy_above_hull_meV_per_atom": 21, "magnetic_order": "none"}, "notes_on_the_results": {"notes": ["The rest of the states lies in shells that aren't named, such as most elements' outer s, or in no orbital, as between the atoms. At the conduction-band bottom it is so large that the named shells are a poor description. Most metals' empty p shells aren't projected on, so their neighbours' counts and shares take in part of that weight."]}, "run_times": {"this_property": ["Our DFT code, r²SCAN single point with density of states, 2 runs (58 atoms, 3×3×3 k-mesh, 7×7×7 k-mesh for the density of states): 80 to 90 s each on 16 vCPUs (AMD EPYC).", "Of these, the runs added for the analysis of the shells (methods run: r²SCAN) used 21 vCPU-minutes.", "Of these, the runs added for the analysis of the band edges (methods run: r²SCAN) used 24 vCPU-minutes.", "A calculation may also rest on runs that weren't added for it."]}}